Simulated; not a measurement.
{"material": "amorphous SiO₂/largely crystalline HfO₂ with an oxide layer of 75% Mo and 25% In", "family": "dipole layers between amorphous silica and largely crystalline hafnia", "design": {"dopant": "Mo", "codopant": "In", "share": 25}, "added_cations_1e14_per_cm2": {"In": 1.81, "Mo": 5.44}, "method": "Learned potentials made this structure. NEP89 quenched the two films, and PET-MAD relaxed them, and then, with every mass set to 25 u, melted the middle of the stack at 5000 K, held it at 3200 K for 4.5 ps, cooled it to 1400 K in 9 ps and then to 100 K, and relaxed it. r²SCAN at 500 eV (PAW, Γ point, dipole correction) then relaxed it for up to 12 steps, towards 0.12 eV/Å. Atoms tagged 0 stayed where the potentials put them, and those tagged 2 moved as one body. The undoped stacks' and crystalline oxides' values were calculated beforehand in the DFT code, with the same PAW files. A threshold shift is the vacuum step of a blank, which is the same stack with a layer of HfO₂, less this stack's.", "check_against_measurements": "This method missed its check: for six elements, differences between mean shifts were 0.32 V off, where 0.25 was allowed and predicting no change gives 0.44. That supports a large change's direction, and not its size. The other quantities are unchecked. No measured shift was compared for In. No measured shift was compared for Mo.", "limits": "There is no silicon channel, gate metal or fixed charge, and the layer was put at the interface by hand. The potentials have no explicit long-range electrostatics. PET-MAD's energies favour large dipoles more than r²SCAN's do, so it probably exaggerates differences between layers. The slab's free faces can set its gap. The melt's height is fixed by an assumed volume for each oxide, which the added thickness mostly repeats.", "note": "This is one small glass. Its step scatters from glass to glass by 0.6 to 1.2 V, depending on the layer, so only the mean of many is a prediction. A state's shares are as the DFT code divides it among the atoms, and another division would give other shares.", "zero_of_the_shifts": "The blank only adds HfO₂ to HfO₂, which should shift nothing, yet its vacuum step lies 0.26 ± 0.05 V from that of the stack with no layer, for an unknown cause. So the zero of these shifts is unsure by about that much, and those from the blank were mostly more negative than the measured ones.", "threshold_shift_of_all_cells_V": {"mean": -0.289, "standard_error": 0.073, "cells": 125, "mean_from_the_stack_with_no_layer": -0.028}, "r2SCAN": {"vacuum_step_hafnia_less_silica_eV": -1.113, "slab_gap_eV": 2.121, "highest_filled_state_shares": {"O": 0.95, "Si": 0.0, "Hf": 0.05, "Mo": 0.0, "In": 0.0}, "lowest_empty_state_shares": {"O": 0.38, "Si": 0.01, "Hf": 0.01, "Mo": 0.6, "In": 0.01}, "threshold_shift_V": -0.256, "largest_force_left_eV_per_angstrom": 0.238, "dopants": {"In": {"effective_coordination_number": 4.41, "oxygen_bond_angstrom": 2.092, "share_of_its_oxygens_on_Si": 0.22, "share_of_its_oxygens_on_Hf": 0.0}, "Mo": {"effective_coordination_number": 3.98, "oxygen_bond_angstrom": 1.789, "share_of_its_oxygens_on_Si": 0.09, "share_of_its_oxygens_on_Hf": 0.26}}, "Si_O_Si_bridges": 46, "oxygens_on_one_Si": 4, "O_O_bonds": 0}, "structure_from_the_learned_potentials": {"cell_angstrom": [10.5, 10.5, 30.0], "elements": "O O Si O O O O Si Si O O Si O O O Si O O Si Si Si O O Si O O O Si O O Si Si O O O O O Si Si O O O Si Si O O Si O O Si O O O O O O O O O Si O Si Si O O O O Si Si O O Si Hf O O O Hf Hf O O O Hf O Hf O Hf Hf O O Hf Hf O O O O Hf O O O O Hf Hf O Hf Hf O O O O O O O O O Hf Hf Hf Hf O O O O O Hf O O Hf O O O O Hf O O O Hf Hf O O O Hf O O O O O O Mo O O O O Mo O Mo O O O O In Mo O O O In Mo O O O O Mo O O", "tags": "10001011101011000110110111110011001110110101000100010101111001010000100011221212111121222222212221121212211211221112122212211111111212221122122111111111111111111111111111111", "positions_angstrom": [[6.295, 2.071, 9.97], [0.514, 7.755, 7.818], [7.578, 5.099, 5.857], [5.448, 2.96, 7.211], [0.057, 9.914, 10.374], [6.96, 9.418, 5.64], [9.706, 7.837, 11.828], [9.104, 4.454, 13.612], [2.592, 0.59, 9.184], [1.35, 4.02, 5.273], [1.274, 9.347, 12.564], [0.034, 3.964, 6.257], [1.262, 1.509, 9.176], [3.937, 9.49, 12.556], [3.249, 5.728, 5.503], [6.077, 6.374, 8.111], [7.47, 6.648, 5.283], [9.979, 6.199, 9.716], [10.381, 0.92, 9.75], [3.808, 7.034, 6.267], [6.119, 2.479, 11.545], [2.81, 3.616, 12.184], [5.039, 7.69, 5.438], [8.578, 1.057, 11.69], [0.522, 3.322, 16.193], [9.664, 2.967, 13.678], [7.87, 0.151, 10.512], [5.046, 4.976, 10.458], [6.71, 7.757, 7.544], [0.316, 5.029, 7.448], [6.568, 0.506, 9.582], [2.602, 9.389, 11.635], [4.504, 6.445, 7.641], [2.979, 3.756, 7.344], [6.133, 0.057, 15.38], [2.761, 0.219, 10.744], [9.308, 5.235, 12.193], [4.164, 3.02, 8.168], [10.151, 6.33, 11.34], [9.357, 10.462, 12.653], [4.05, 3.232, 5.02], [2.024, 6.069, 9.15], [5.555, 2.891, 5.605], [10.29, 9.338, 11.878], [9.461, 0.794, 8.451], [3.743, 1.508, 8.576], [9.966, 0.881, 6.921], [5.422, 10.08, 10.303], [0.534, 10.145, 6.609], [2.902, 4.169, 5.753], [2.411, 9.718, 8.348], [6.071, 5.995, 9.688], [6.595, 4.036, 5.093], [5.81, 4.065, 11.585], [0.008, 2.388, 6.645], [9.75, 1.87, 10.893], [0.061, 5.599, 17.544], [3.866, 5.87, 11.075], [2.641, 8.1, 10.691], [0.559, 6.25, 8.459], [9.084, 4.483, 5.691], [5.252, 10.276, 11.929], [1.488, 8.949, 7.263], [4.389, 3.928, 9.452], [8.576, 0.774, 6.111], [6.12, 1.372, 5.43], [6.996, 5.216, 7.392], [7.029, 0.372, 6.366], [2.46, 6.496, 10.65], [2.605, 8.134, 6.377], [6.599, 0.377, 7.99], [6.583, 7.89, 5.919], [1.704, 2.003, 19.779], [3.026, 9.05, 21.298], [6.528, 5.544, 24.972], [1.609, 0.296, 23.166], [4.344, 3.852, 20.873], [2.72, 9.043, 23.448], [8.087, 3.823, 19.393], [9.385, 3.795, 22.967], [5.539, 5.518, 21.106], [1.6, 5.661, 19.488], [3.02, 7.273, 19.381], [9.619, 3.79, 20.821], [4.085, 2.046, 24.936], [1.775, 9.088, 19.649], [0.133, 0.293, 24.553], [4.139, 0.297, 22.972], [9.334, 2.046, 24.927], [2.722, 2.046, 23.457], [7.97, 5.544, 23.444], [9.332, 5.549, 24.923], [6.529, 9.039, 24.972], [3.008, 2.112, 21.352], [1.276, 2.044, 24.98], [5.384, 0.291, 24.557], [4.136, 3.793, 22.973], [0.565, 7.4, 19.334], [3.905, 2.787, 16.741], [6.855, 3.792, 23.165], [4.392, 7.308, 20.814], [5.383, 7.291, 24.55], [7.056, 1.845, 17.426], [5.383, 3.792, 24.558], [7.971, 2.043, 23.45], [8.227, 5.547, 21.33], [0.988, 10.127, 15.184], [1.606, 3.794, 23.166], [2.927, 5.46, 21.208], [5.529, 9.022, 21.071], [9.383, 7.293, 22.961], [6.856, 0.293, 23.162], [0.295, 9.075, 21.127], [5.809, 7.289, 19.268], [7.105, 1.926, 19.554], [0.131, 3.794, 24.555], [7.005, 9.009, 19.595], [2.72, 5.546, 23.45], [1.275, 5.547, 24.974], [9.387, 0.298, 22.965], [8.242, 9.037, 21.272], [4.134, 7.292, 22.966], [6.528, 2.04, 24.976], [4.457, 0.302, 20.818], [8.251, 2.041, 21.292], [8.961, 0.666, 15.685], [9.686, 0.291, 20.872], [2.514, 5.205, 17.386], [5.487, 4.258, 18.851], [7.495, 4.655, 14.026], [0.27, 2.044, 21.207], [0.131, 7.294, 24.547], [8.351, 0.322, 19.385], [1.602, 7.294, 23.155], [4.086, 9.042, 24.922], [7.97, 9.043, 23.442], [7.015, 5.637, 19.699], [5.856, 0.239, 19.315], [6.854, 7.293, 23.155], [1.277, 9.041, 24.972], [9.659, 7.339, 20.841], [9.335, 9.045, 24.918], [4.084, 5.547, 24.928], [0.615, 3.712, 19.361], [2.202, 4.822, 14.7], [5.125, 5.199, 16.317], [1.238, 6.123, 11.662], [5.924, 5.478, 14.6], [2.207, 1.973, 14.331], [0.588, 0.347, 19.326], [3.635, 8.653, 15.244], [7.446, 9.346, 17.452], [1.936, 8.767, 15.818], [7.521, 2.105, 12.307], [4.084, 4.243, 17.55], [3.061, 0.361, 19.422], [5.066, 1.402, 12.183], [0.21, 5.557, 21.003], [1.988, 9.055, 17.527], [0.177, 1.573, 14.822], [3.059, 3.472, 13.845], [5.532, 2.2, 20.837], [1.168, 7.202, 15.579], [6.41, 9.563, 12.778], [5.515, 8.764, 14.411], [7.433, 0.351, 16.532], [9.866, 5.336, 14.798], [6.56, 7.072, 15.17], [4.97, 6.214, 13.412], [3.138, 3.599, 19.23], [0.696, 5.064, 16.047], [4.824, 3.706, 14.227], [8.284, 7.238, 19.362]]}, "structure_after_r2SCAN": {"cell_angstrom": [10.5, 10.5, 30.0], "elements": "O O Si O O O O Si Si O O Si O O O Si O O Si Si Si O O Si O O O Si O O Si Si O O O O O Si Si O O O Si Si O O Si O O Si O O O O O O O O O Si O Si Si O O O O Si Si O O Si Hf O O O Hf Hf O O O Hf O Hf O Hf Hf O O Hf Hf O O O O Hf O O O O Hf Hf O Hf Hf O O O O O O O O O Hf Hf Hf Hf O O O O O Hf O O Hf O O O O Hf O O O Hf Hf O O O Hf O O O O O O Mo O O O O Mo O Mo O O O O In Mo O O O In Mo O O O O Mo O O", "tags": "10001011101011000110110111110011001110110101000100010101111001010000100011221212111121222222212221121212211211221112122212211111111212221122122111111111111111111111111111111", "positions_angstrom": [[6.354, 2.091, 9.979], [0.514, 7.755, 7.818], [7.578, 5.099, 5.857], [5.448, 2.96, 7.211], [0.095, 9.919, 10.363], [6.96, 9.418, 5.64], [9.75, 7.856, 11.808], [9.428, 4.783, 13.814], [2.589, 0.593, 9.181], [1.35, 4.02, 5.273], [1.318, 9.35, 12.556], [0.034, 3.964, 6.257], [1.263, 1.514, 9.153], [3.959, 9.574, 12.592], [3.249, 5.728, 5.503], [6.077, 6.374, 8.111], [7.47, 6.648, 5.283], [10.005, 6.18, 9.73], [10.392, 0.92, 9.746], [3.808, 7.034, 6.267], [6.204, 2.519, 11.553], [3.176, 3.827, 12.618], [5.039, 7.69, 5.438], [8.61, 1.039, 11.694], [0.849, 4.006, 16.496], [9.902, 3.278, 14.04], [7.912, 0.161, 10.492], [5.087, 4.976, 10.462], [6.71, 7.757, 7.544], [0.316, 5.029, 7.448], [6.594, 0.52, 9.593], [2.66, 9.417, 11.647], [4.504, 6.445, 7.641], [2.979, 3.756, 7.344], [6.908, 0.698, 15.453], [2.772, 0.242, 10.737], [9.434, 5.285, 12.264], [4.164, 3.02, 8.168], [10.221, 6.36, 11.344], [9.361, 10.43, 12.638], [4.05, 3.232, 5.02], [2.042, 6.113, 9.136], [5.555, 2.891, 5.605], [10.337, 9.355, 11.876], [9.461, 0.794, 8.451], [3.743, 1.508, 8.576], [9.966, 0.881, 6.921], [5.464, 10.127, 10.379], [0.534, 10.145, 6.609], [2.902, 4.169, 5.753], [2.411, 9.718, 8.348], [6.09, 6.005, 9.682], [6.595, 4.036, 5.093], [5.888, 4.102, 11.588], [0.008, 2.388, 6.645], [9.794, 1.858, 10.913], [0.112, 6.388, 17.474], [3.9, 5.861, 11.076], [2.747, 8.129, 10.697], [0.559, 6.25, 8.459], [9.084, 4.483, 5.691], [5.264, 10.362, 12.001], [1.488, 8.949, 7.263], [4.419, 3.917, 9.462], [8.576, 0.774, 6.111], [6.12, 1.372, 5.43], [6.996, 5.216, 7.392], [7.029, 0.372, 6.366], [2.522, 6.533, 10.63], [2.605, 8.134, 6.377], [6.599, 0.377, 7.99], [6.583, 7.89, 5.919], [1.903, 2.791, 19.993], [3.216, 9.833, 21.502], [6.736, 6.326, 25.198], [1.817, 1.078, 23.392], [4.556, 4.627, 21.119], [2.928, 9.825, 23.674], [8.272, 4.596, 19.613], [9.594, 4.576, 23.194], [5.752, 6.283, 21.34], [1.856, 6.4, 19.785], [3.238, 8.044, 19.605], [9.816, 4.569, 21.043], [4.294, 2.828, 25.162], [1.969, 9.848, 19.843], [0.342, 1.075, 24.779], [4.347, 1.079, 23.198], [9.543, 2.828, 25.153], [2.931, 2.828, 23.683], [8.178, 6.325, 23.67], [9.541, 6.331, 25.149], [6.738, 9.821, 25.198], [3.213, 2.878, 21.567], [1.485, 2.826, 25.206], [5.593, 1.072, 24.783], [4.345, 4.575, 23.199], [0.774, 8.115, 19.537], [4.116, 3.501, 17.068], [7.064, 4.574, 23.391], [4.593, 8.086, 21.054], [5.591, 8.073, 24.776], [7.269, 2.535, 17.614], [5.592, 4.574, 24.784], [8.18, 2.825, 23.676], [8.444, 6.315, 21.548], [1.327, 10.607, 15.174], [1.814, 4.576, 23.393], [3.147, 6.262, 21.462], [5.718, 9.801, 21.324], [9.592, 8.075, 23.187], [7.064, 1.074, 23.389], [0.5, 9.844, 21.308], [6.003, 8.062, 19.519], [7.303, 2.698, 19.761], [0.339, 4.576, 24.782], [7.18, 9.764, 19.856], [2.928, 6.328, 23.676], [1.484, 6.328, 25.2], [9.596, 1.08, 23.191], [8.457, 9.847, 21.486], [4.342, 8.073, 23.192], [6.737, 2.822, 25.202], [4.637, 1.084, 21.044], [8.453, 2.786, 21.486], [9.558, 1.254, 16.424], [9.88, 1.064, 21.065], [2.671, 5.947, 17.641], [5.672, 5.057, 19.039], [7.887, 5.086, 14.38], [0.474, 2.824, 21.411], [0.339, 8.075, 24.774], [8.571, 1.105, 19.509], [1.811, 8.076, 23.382], [4.294, 9.824, 25.149], [8.178, 9.825, 23.668], [7.218, 6.41, 19.932], [6.062, 1.013, 19.579], [7.062, 8.075, 23.381], [1.486, 9.823, 25.198], [9.877, 8.099, 21.06], [9.543, 9.826, 25.144], [4.292, 6.328, 25.154], [0.784, 4.515, 19.566], [2.658, 5.313, 14.95], [5.242, 5.881, 16.445], [1.309, 6.172, 11.648], [6.263, 5.904, 14.724], [2.634, 2.45, 14.923], [0.792, 1.127, 19.532], [4.081, 9.458, 15.56], [7.548, 9.988, 17.736], [2.332, 9.397, 15.989], [7.608, 2.139, 12.317], [4.291, 5.029, 17.75], [3.26, 1.135, 19.626], [5.108, 1.5, 12.209], [0.434, 6.32, 21.262], [2.184, 9.772, 17.681], [0.582, 2.156, 15.29], [3.483, 3.882, 14.273], [5.737, 2.996, 21.041], [1.702, 7.767, 15.722], [6.467, 9.793, 12.894], [6.013, 9.404, 14.808], [7.865, 1.016, 16.909], [10.372, 5.812, 14.724], [6.795, 7.546, 15.31], [5.498, 6.451, 13.34], [3.314, 4.437, 19.507], [1.011, 5.738, 16.194], [5.29, 4.123, 14.579], [8.483, 8.007, 19.609]]}, "run_times": ["melt and quench of 2 cells with the learned potential PET-MAD, 64 runs (173 atoms): 3,303 to 6,552 s each on 4 vCPUs (AMD EPYC).", "r²SCAN relaxation, 128 runs (173 atoms): 122 to 1,024 s each on 16 vCPUs (AMD EPYC, Intel Xeon).", "HSE06 single point, 3 runs (173 atoms): 577 to 1,211 s each on 16 vCPUs (AMD EPYC, Intel Xeon)."]}